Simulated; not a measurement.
{"formula": "Y2InBi", "space_group": "Cmcm", "property": "plasma frequency and Fermi velocity", "method": {"name": "r²SCAN+rVV10", "program": "The DFT code and BoltzTraP2 26.3.1", "known_error": "In our tests on 28 metals, its plasma frequencies missed the measured ones by 13% in the median and were mostly too high, most of all in the magnets Fe and FeSn, at 1.7 and 2.6 times the measured."}, "notes": ["BoltzTraP2 interpolated the bands from 162 irreducible k-points. The sums over the Fermi surface are at 300 K, without spin–orbit coupling. The plasma frequency is Drude's, unscreened. All electrons are taken to have one mean free path λ, which isn't calculated. Correlations that make electrons heavier are left out."], "structure": {"cell": {"a": 4.522, "b": 23.912, "c": 4.397}, "sites": [["Y", "4c", 0, 0.0612, 0.25], ["Y", "4c", 0, 0.3198, 0.25], ["In", "4c", 0, 0.4592, 0.25], ["Bi", "4c", 0, 0.1886, 0.25]], "relaxed_in": "r²SCAN+rVV10", "starting_structure": "a calculated one from the Alexandria database"}, "values": {"plasma_frequency_eV": 2.28, "rms_fermi_velocity_1e5_m_per_s": 3.45, "resistivity_times_mean_free_path_1e-16_ohm_m2": 36.8, "lowest_plasma_frequency_eV": 1.47, "highest_plasma_frequency_eV": 2.77, "resistivity_times_mean_free_path_along_best_axis_1e-16_ohm_m2": 28.2, "resistivity_times_mean_free_path_along_worst_axis_1e-16_ohm_m2": 79.9}, "ground_state": {"method": "r²SCAN+rVV10", "program": "dft", "energy_above_hull_meV_per_atom": 23, "magnetic_order": "none"}, "notes_on_the_results": {"notes": ["The plasma frequency is 2.77 eV along a, 2.42 along c and 1.47 along b, with a root mean square of 2.28. On their own k-mesh, these sums have 0.50 states per eV and atom at the Fermi level.", "The resistivity times λ is 28.2 × 10⁻¹⁶ Ω m² along a, 29.8 along c and 79.9 along b, with a harmonic mean of 36.8."]}, "run_times": {"this_property": ["r²SCAN+rVV10 single point with band energies, 3 runs (8 atoms, 243 k-points): from 7 s (bands at 68 k-points) to 14 s (bands at 320 k-points) on 16 vCPUs (AMD EPYC), summing to 29 s.", "BoltzTraP2, band interpolation and Boltzmann transport, 2 runs (8 atoms, 8 bands): 2 s (68 irreducible k-points) and 3 s (162 irreducible k-points) on 4 vCPUs (Intel Xeon).", "Together these used 8.1 vCPU-minutes."]}}